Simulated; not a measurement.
{"formula": "ZnIn2Se2S2", "space_group": "P1", "property": "self-trapping of a carrier as a small polaron", "of": {"carrier": "hole"}, "method": {"name": "r²SCAN+rVV10 supercell at one k-point, searched from several distortions in PBEsol, with the carrier's self-interaction avoided by taking its energy from an orbital of the distorted, neutral cell and its forces from a run with a twentieth of it, and corrected for the cell's size", "program": "VASP 6.6.1, with our DFT code for the permittivities, and pydefect 0.10.1 for the correction", "known_error": "In 34 cases in oxides and halides, of which only three were free holes, it agreed with measurement on whether a carrier traps itself."}, "notes": ["A starting distortion around a single atom was calculated for Se and S, and for no other element.", "Only a few of the crystal's bonds and sites were distorted, so a trap elsewhere isn't ruled out.", "The remaining notes are on the crystal's structure and ground state.", "The gap in r²SCAN+rVV10 is typically 20 to 30% too narrow, by our tests."], "values": {"trapping_energy_eV": 0.0}, "structure": {"cell": {"a": 5.554, "b": 5.603, "c": 6.878, "alpha": 113.34, "beta": 113.83, "gamma": 89.97}, "sites": [["Zn", "1a", 0, 0, 0], ["In", "1a", 0.5019, 0.4864, 0.0034], ["In", "1a", 0.7421, 0.2404, 0.5018], ["Se", "1a", 0.1322, 0.6447, 0.7328], ["Se", "1a", 0.9236, 0.8591, 0.2698], ["S", "1a", 0.3499, 0.3689, 0.2528], ["S", "1a", 0.6189, 0.0925, 0.7507]], "relaxed_in": "r²SCAN+rVV10", "starting_structure": "a calculated one from the Open Quantum Materials Database"}, "ground_state": {"method": "r²SCAN+rVV10", "program": "our DFT code", "energy_above_hull_meV_per_atom": 18, "magnetic_order": "none"}, "notes_on_the_results": {"notes": ["The supercell has 49 atoms, and its images lie 10.5 Å apart. In that cell, at one mean-value k-point, away from Γ, VASP relaxed seven starting distortions with PBEsol, and then with r²SCAN+rVV10 the three lowest that stayed localised and the likeliest that didn't. In r²SCAN+rVV10, at that k-point, the undistorted cell's highest filled orbital is 46% on Se, 40% on S, 8% on In and 6% on Zn, counting only what lies within spheres about the atoms.", "No self-trapped hole was found. Held on a single Se (one with 2 In and 1 Zn neighbours), it costs 0.18 eV more than a free hole at the valence-band top, and is on the verge of spreading out. So the trapping energy is given as 0. A large polaron, wider than the cell, isn't ruled out."]}, "run_times": {"this_property": ["Our DFT code, r²SCAN single point (7 atoms, 4×4×4 k-mesh): 13 s on 4 vCPUs (AMD EPYC).", "Our DFT code, r²SCAN single point (7 atoms, 294 k-points): 16 s on 16 vCPUs (AMD EPYC).", "Our DFT code, r²SCAN single point with band energies (7 atoms, 4×4×4 k-mesh, bands at 202 k-points): 14 s on 16 vCPUs (AMD EPYC).", "Our DFT code, r²SCAN single point with band energies (7 atoms, 4×4×4 k-mesh, bands at 7 k-points): 12 s on 4 vCPUs (AMD EPYC).", "Our DFT code, r²SCAN DFPT Γ-point phonons, permittivity and Born charges with their ground state (7 atoms, 96 k-points, 294-point k-mesh for the density and further k-points of its own for the field's response): 85 s on 16 vCPUs (AMD EPYC).", "pydefect, finite-size charge corrections, 8 runs: 2 to 4 s each on 4 vCPUs, summing to 24 s."]}}